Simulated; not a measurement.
{"formula": "Al2TeSe2", "space_group": "I4_1md", "property": "point defect", "of": {"defect": "Al vacancy"}, "method": {"name": "HSE06 supercell at one k-point, with the atoms held where r²SCAN+rVV10 left them after a search in PBEsol, and corrected for its size", "program": "VASP 6.6.1, with our DFT code for the band gap and the permittivities, and pydefect 0.10.1 for the correction"}, "notes": ["Charges from +3 to −3 were calculated, in a supercell of 50 atoms whose images lie 10.7 Å apart. There, at one mean-value k-point, away from Γ, VASP relaxed 44 defect structures with PBEsol, and then, with r²SCAN+rVV10, the best at each charge that the defect held. A relaxation stops, often at its first step in the second functional, once it is predicted to gain under 4 meV more in the first or 8 meV in the second, and that gain is counted. One that runs out of steps may have up to 50 meV left. The size correction (after Kumagai and Oba) uses a static permittivity of 6.8 to 8.1 by axis.", "Only the nearest neighbours are listed, so longer bonds may be left out.", "The remaining notes are on the crystal's structure and ground state.", "The gap in r²SCAN+rVV10 is typically 20 to 30% too narrow, by our tests.", "With spin–orbit coupling a gap in r²SCAN+rVV10 is usually too narrow, so it needn't be nearer the real one than the gap without."], "caution": "Some of these results are doubtful; see the notes after them.", "structure": {"cell": {"a": 7.27, "c": 10.669}, "sites": [["Al", "8b", 0, 0.2213, 0], ["Te", "4a", 0, 0, 0.6017], ["Se", "8b", 0, 0.25, 0.2249]], "relaxed_in": "r²SCAN+rVV10", "starting_structure": "a calculated one, made by putting other elements into a structure from the Materials Project or the Crystallography Open Database and relaxing it with the learned potential PET-OMat"}, "values": {"host_band_gap_eV": 3.29, "stable_charges": [1, 0, -1, -3], "transition_levels": [{"charges": "+1/0", "above_valence_band_eV": 0.82, "below_conduction_band_eV": 2.47}, {"charges": "0/-1", "above_valence_band_eV": 0.87, "below_conduction_band_eV": 2.42}, {"charges": "-1/-3", "above_valence_band_eV": 1.86, "below_conduction_band_eV": 1.43}]}, "ground_state": {"method": "r²SCAN+rVV10", "program": "our DFT code", "energy_above_hull_meV_per_atom": 0, "magnetic_order": "none"}, "notes_on_the_results": {"notes": ["VASP then ran HSE06 on six of the defect's structures and on the perfect cell, with the atoms held. Those are the states that were stable in r²SCAN or might become so, and the hybrid hasn't tested any other charge. The valence-band top is the perfect cell's highest level, moved by r²SCAN's step from its k-point to the true top, and the gap of 3.3 eV is HSE06's by our DFT code. These values leave out spin–orbit coupling, which narrows the ground state's gap by 0.12 eV.", "As the Fermi level rises through the gap, the defect's charge goes from +1 to 0, then −1, then −3. (+1/0) lies 0.82 eV above the valence-band top and 2.47 eV below the conduction-band bottom. (0/−1) lies 0.87 eV above the valence-band top and 2.42 eV below the conduction-band bottom. (−1/−3) lies 1.86 eV above the valence-band top and 1.43 eV below the conduction-band bottom. It takes more than one electron at once (negative U), and there the charge −2 lies 0.34 eV higher.", "Counting from the valence-band top, the study from r²SCAN+rVV10's energies, in the same gap, has (+1/0) at 0.61 eV; (0/−1) at 0.88 eV; (−1/−3) at 1.76 eV.", "At a charge of −3, one Al atom nearby moves 1.3 Å towards the site, and then has 2 Se at 2.45 Å and 2 Te at 2.59 to 2.63 Å. At a charge of −1, one Te atom nearby moves 1.0 Å towards the site, and then has 1 Al at 2.62 Å and 1 Se at 2.63 Å. At a charge of 0, with one unpaired electron and 89% of the atoms' spin on two Se, one Te atom nearby moves 1.0 Å towards the site, and then has 1 Al at 2.61 Å and 1 Se at 2.64 Å. At a charge of +1, one Te atom nearby moves 1.0 Å towards the site, and then has 1 Al at 2.59 Å and 1 Se at 2.64 Å, and 4 atoms have between them formed 1 Se–Se bond of 2.43 Å and 1 Se–Te bond of 2.64 Å.", "At a charge of +3 at least one starting structure didn't settle, or rearranged the whole cell, and is left out. At a charge of −1 or above, the vacancy's holes can bond the anions around it in many ways. So further starting structures brought those anions together, or moved one towards the empty site. The most promising new structures, if any, were also relaxed in r²SCAN+rVV10, and count where it finds them clearly lower. A still lower one isn't ruled out.", "The charge 0 is stable by only 0.03 eV, which is within this method's error, so it may not be stable at all. HSE06 often makes so wide a gap too narrow, by a few tenths of an eV or, in the widest, by over 2 eV, so levels may lie further from one edge or both than is given, and one just inside the true gap may be missed."], "on_the_method": {"known_error": "This sort of defect wasn't checked systematically, but donors' levels deeper than 0.1 eV were 0.3 eV from measured ones on average, and anion vacancies' 0.5 eV."}}, "run_times": {"this_property": ["Our DFT code, r²SCAN single point, 2 runs (10 atoms): 10 s (75 k-points) and 13 s (5×5×5 k-mesh) on 4 vCPUs (AMD EPYC).", "Our DFT code, r²SCAN single point with band energies, 2 runs (10 atoms, 75 k-points): 21 s (bands at 43 k-points) and 21 s (bands at 28 k-points) on 4 vCPUs (AMD EPYC).", "Our DFT code, HSE06 single point with band energies (10 atoms, 75 k-points, bands at 2 k-points): 1.7 min on 16 vCPUs (Intel Xeon).", "Our DFT code, r²SCAN single point with band energies (10 atoms, 75 k-points, bands at 4 k-points): 13 s on 4 vCPUs (Intel Xeon).", "Our DFT code, r²SCAN DFPT Γ-point phonons, permittivity and Born charges with their ground state (10 atoms, 75 k-points, further k-points of its own for the field's response): 65 s on 16 vCPUs (Intel Xeon).", "pydefect, finite-size charge corrections, 51 runs: 1 to 3 s each on 4 vCPUs, summing to 1.7 min.", "Its runs, timed or not, include those on the perfect crystal, and the semilocal search for the defect's structures."]}}